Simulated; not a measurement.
{"formula": "AgPtF6", "space_group": "C2/c", "property": "phonon spectrum", "method": {"name": "harmonic phonons by finite displacements in r²SCAN", "program": "Our DFT code for the forces and phonopy 4.13 for the interpolation, with our own scripts for the force constants and sums", "known_error": "In our tests of r²SCAN, 11 of 136 crystals with a measured structure had an imaginary mode, and in 7 crystals whose lowest mode was at 20i to 73i cm⁻¹, VASP's lay within 9 cm⁻¹ of it."}, "notes": ["The force constants are from frozen waves at 6 distinct wavevectors, on a superlattice that is at least 9 Å across. The softest waves were calculated again with more k-points.", "The zone's boundary is listed only where a wave doubles the cell.", "The dispersion's lines are in the reciprocal axes of the conventional cell, and run from Γ up to the wave that doubles the primitive cell. A point with * is interpolated, which is least sure for the lowest branches, and can make a real mode imaginary. On a superlattice under 10 Å across, a low mode with * can be off by half or more, as one was in our test of HfVGe. Without the LO–TO splitting, its longitudinal modes may be too low at ζ = 0, and any interpolated point is less sure.", "A negative frequency is an imaginary one.", "Wavevectors q are in the reciprocal axes of the conventional cell. After ≡ comes the shortest equivalent one.", "The values leave out spin–orbit coupling.", "The remaining notes are on the crystal's structure and ground state.", "r²SCAN can choose the wrong magnetic order, or give one to a crystal that really has none."], "caution": "Some of these results are doubtful; see the notes after them.", "structure": {"cell": {"a": 4.937, "b": 8.84, "c": 9.95, "beta": 95.88}, "sites": [["Ag", "4e", 0, 0.3196, 0.25], ["Pt", "4a", 0, 0, 0], ["F", "8f", 0.1266, 0.1581, 0.8881], ["F", "8f", 0.1639, 0.1459, 0.3872], ["F", "8f", 0.1661, 0.4964, 0.88]], "relaxed_in": "r²SCAN", "starting_structure": "a calculated one from the Alexandria database"}, "values": {"has_imaginary_modes": true, "most_imaginary_frequency_cm-1": -28, "most_imaginary_at": "Γ", "highest_frequency_cm-1": 595, "optical_frequencies_at_gamma_cm-1": [-28, 51, 56, 79, 93, 94, 99, 105, 111, 114, 145, 147, 150, 176, 178, 202, 215, 217, 217, 219, 222, 242, 252, 255, 263, 274, 277, 296, 300, 321, 331, 349, 354, 513, 534, 545, 546, 557, 561, 562, 571, 573, 577, 578, 590], "frequencies_at_zone_boundary_cm-1": {"q = (1, 0, 0) ≡ (0, 1, 0)": [-9, 33, 48, 59, 65, 67, 71, 78, 86, 87, 92, 102, 111, 137, 144, 145, 146, 187, 190, 201, 219, 221, 232, 237, 247, 260, 261, 262, 268, 276, 288, 308, 319, 326, 349, 361, 518, 530, 539, 553, 559, 563, 568, 572, 574, 578, 584, 595], "q = (0, 0, 1/2)": [12, 12, 29, 29, 54, 54, 74, 74, 97, 97, 112, 112, 127, 127, 146, 146, 183, 183, 207, 207, 214, 214, 220, 220, 248, 248, 270, 270, 279, 279, 281, 281, 341, 341, 343, 343, 526, 526, 539, 539, 562, 562, 569, 569, 573, 573, 585, 585], "q = (1/2, 1/2, 0)": [35, 41, 56, 59, 63, 70, 73, 90, 93, 94, 101, 107, 109, 138, 140, 149, 154, 166, 200, 206, 214, 223, 230, 236, 243, 253, 255, 256, 267, 279, 292, 306, 321, 328, 351, 359, 518, 535, 540, 545, 562, 568, 568, 568, 576, 578, 578, 594], "q = (1/2, 1/2, 1/2)": [40, 52, 52, 58, 66, 68, 81, 83, 91, 94, 102, 107, 114, 125, 133, 147, 161, 171, 199, 207, 212, 222, 232, 234, 245, 252, 263, 266, 269, 278, 285, 285, 335, 342, 349, 349, 525, 527, 540, 541, 563, 565, 569, 571, 576, 577, 582, 591], "q = (1, 0, 1/2) ≡ (0, 1, 1/2)": [46, 46, 54, 54, 62, 62, 73, 73, 84, 84, 96, 96, 117, 117, 142, 142, 173, 173, 193, 193, 224, 224, 231, 231, 255, 255, 270, 270, 273, 273, 282, 282, 336, 336, 349, 349, 528, 528, 539, 539, 563, 563, 570, 570, 575, 575, 590, 590]}, "dispersion_cm-1": {"(ζ, 0, 0)": {"ζ = 0": [-28, 0, 0, 0, 51, 56, 79, 93, 94, 99, 105, 111, 114, 145, 147, 150, 176, 178, 202, 215, 217, 217, 219, 222, 242, 252, 255, 263, 274, 277, 296, 300, 321, 331, 349, 354, 513, 534, 545, 546, 557, 561, 562, 571, 573, 577, 578, 590], "ζ = 1/2*": [39, 45, 52, 54, 60, 76, 80, 81, 97, 99, 101, 111, 115, 118, 139, 148, 159, 169, 193, 206, 218, 224, 232, 235, 243, 250, 261, 268, 273, 276, 280, 291, 332, 338, 346, 354, 526, 529, 536, 546, 557, 562, 573, 574, 575, 576, 584, 592], "ζ = 1": [-9, 33, 48, 59, 65, 67, 71, 78, 86, 87, 92, 102, 111, 137, 144, 145, 146, 187, 190, 201, 219, 221, 232, 237, 247, 260, 261, 262, 268, 276, 288, 308, 319, 326, 349, 361, 518, 530, 539, 553, 559, 563, 568, 572, 574, 578, 584, 595]}, "(0, ζ, 0)": {"ζ = 0": [-28, 0, 0, 0, 51, 56, 79, 93, 94, 99, 105, 111, 114, 145, 147, 150, 176, 178, 202, 215, 217, 217, 219, 222, 242, 252, 255, 263, 274, 277, 296, 300, 321, 331, 349, 354, 513, 534, 545, 546, 557, 561, 562, 571, 573, 577, 578, 590], "ζ = 1/2*": [-9, 28, 43, 46, 60, 64, 70, 72, 87, 97, 109, 113, 119, 121, 140, 147, 165, 185, 198, 203, 219, 221, 225, 233, 239, 261, 263, 270, 271, 277, 286, 287, 328, 344, 344, 349, 523, 530, 536, 543, 558, 562, 570, 574, 575, 578, 581, 591], "ζ = 1": [-9, 33, 48, 59, 65, 67, 71, 78, 86, 87, 92, 102, 111, 137, 144, 145, 146, 187, 190, 201, 219, 221, 232, 237, 247, 260, 261, 262, 268, 276, 288, 308, 319, 326, 349, 361, 518, 530, 539, 553, 559, 563, 568, 572, 574, 578, 584, 595]}, "(0, 0, ζ)": {"ζ = 0": [-28, 0, 0, 0, 51, 56, 79, 93, 94, 99, 105, 111, 114, 145, 147, 150, 176, 178, 202, 215, 217, 217, 219, 222, 242, 252, 255, 263, 274, 277, 296, 300, 321, 331, 349, 354, 513, 534, 545, 546, 557, 561, 562, 571, 573, 577, 578, 590], "ζ = 1/4*": [-18, 10, 15, 28, 42, 65, 76, 78, 95, 100, 108, 113, 116, 139, 144, 149, 180, 180, 204, 212, 215, 215, 219, 222, 244, 253, 258, 268, 275, 276, 291, 291, 330, 335, 347, 351, 517, 533, 542, 542, 560, 561, 566, 570, 572, 576, 581, 589], "ζ = 1/2": [12, 12, 29, 29, 54, 54, 74, 74, 97, 97, 112, 112, 127, 127, 146, 146, 183, 183, 207, 207, 214, 214, 220, 220, 248, 248, 270, 270, 279, 279, 281, 281, 341, 341, 343, 343, 526, 526, 539, 539, 562, 562, 569, 569, 573, 573, 585, 585]}}, "density_of_states": {"bin_width_cm-1": 40, "percent_of_modes": [3, 12, 12, 7, 5, 11, 13, 4, 8, 0, 0, 0, 0, 9, 15], "percent_imaginary": 0.1}, "mean_frequency_cm-1": null, "zero_point_energy_meV_per_atom": null, "vibrational_entropy_J_per_K_mol_atoms": null, "isochoric_heat_capacity_J_per_K_mol_atoms": null}, "ground_state": {"method": "r²SCAN", "program": "our DFT code", "energy_above_hull_meV_per_atom": 8, "magnetic_order": "antiferromagnetic", "kind_of_order_is_decided_in_this_method": false}, "notes_on_the_results": {"notes": ["With so small a gap the electrons are smeared by 0.15 eV, as a metal's are, which can put some of them across it.", "The band gap in r²SCAN is too small for Born charges, so the LO–TO splitting is left out near Γ, and the top of each band of modes may be too low. So may the highest frequency, and any gap between the bands may be too wide or not be real.", "There are imaginary modes at 2 of the 6 wavevectors that were calculated. The lowest calculated mode is 28i cm⁻¹ at Γ. It has 58% of its kinetic energy on Pt, 31% on F and 11% on Ag, and moves the atoms mostly along b. So the crystal would distort at 0 K, unless zero-point motion prevents it. Heat can make such a structure stable, which harmonic phonons can't show.", "The sums over the modes don't count as values, since they need every mode to be real. With every imaginary mode, which is 0.1% of all, taken as a real one of the same size, the sums over the zone give a mean frequency of 276 cm⁻¹, a zero-point energy of 51.3 meV per atom, and at 298 K an entropy of 27.4 and a heat capacity of 20.8 J/(K·mol of atoms). The lowest gap in the spectrum runs from 308 to 319 cm⁻¹.", "The forces are those of its calculated antiferromagnetic order at 0 K.", "The remaining notes are on the crystal's structure and ground state.", "The crystal's relaxation began in space group P-31c with 16 atoms in the primitive cell, and didn't keep that symmetry.", "The crystal lies 8 meV per atom above another structure of this formula, one built by analogy with a form of CuPtF₆, in space group P-1.", "The magnetic order is undecided, since the states that were compared may fill their orbitals differently.", "Against the structure on which the magnetic orders were first compared, the lowest one's relaxation strains the crystal by up to 6.1% and shifts atoms by up to 0.16 Å.", "The ground state's band edges weren't searched for again with spin–orbit coupling, so its gap with that may be too wide.", "Without a U, the gap in r²SCAN of a compound with moments on an open d shell can be several times too narrow."]}, "run_times": {"this_property": ["Our DFT code, r²SCAN single point, 200 runs (spin-polarised): from 28 s (32 atoms, 120 k-points) to 8.6 min (64 atoms, 120 k-points) on 16 vCPUs, summing to 10 h.", "phonopy, phonon spectrum and thermal properties from given force constants (16 atoms): 3 s on 4 vCPUs (Intel Xeon).", "phonopy, phonon density of states from given force constants (16 atoms): 2 s on 4 vCPUs (Intel Xeon).", "phonopy, phonon dispersion from given force constants (16 atoms): 2 s on 4 vCPUs (Intel Xeon).", "Together these used 159 vCPU-hours."]}}